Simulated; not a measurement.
{"formula": "C16H14N4NiO6S4", "space_group": "P-1", "property": "effective masses", "method": {"name": "r²SCAN+rVV10 without spin–orbit coupling or phonons, as the bare bands' conductivity masses, averaged over each edge's carriers at 300 K", "program": "The DFT code and BoltzTraP2 26.3.1"}, "notes": ["A carrier's mass is the harmonic mean over directions.", "The distance to the next band is the least at one k-point, among the states within 0.1 eV of the edge.", "A density-of-states mass gives the effective density of states at 300 K, and can lie under the conductivity mass where a band isn't parabolic.", "Values are capped at 50 mₑ. A heavier mass is only rough, and the interpolation's noise can make it far too light.", "Coordinates of k are in the reciprocal axes of the conventional cell."], "caution": "Some of these results are doubtful; see the notes after them.", "structure": {"cell": {"a": 7.019, "b": 8.587, "c": 9.444, "alpha": 64.18, "beta": 72.75, "gamma": 82.91}, "sites": [["Ni", "1a", 0, 0, 0], ["C", "2i", 0.0305, 0.5994, 0.1921], ["C", "2i", 0.1753, 0.6403, 0.023], ["C", "2i", 0.2369, 0.0533, 0.4357], ["C", "2i", 0.2748, 0.8814, 0.4696], ["C", "2i", 0.294, 0.1238, 0.1564], ["C", "2i", 0.3231, 0.8282, 0.3423], ["C", "2i", 0.3332, 0.954, 0.1839], ["C", "2i", 0.3625, 0.6479, 0.3739], ["O", "2i", 0.0178, 0.4496, 0.2969], ["O", "2i", 0.2709, 0.5197, -0.0017], ["O", "2i", 0.4827, 0.442, 0.2907], ["N", "2i", 0.2457, 0.1691, 0.2818], ["N", "2i", 0.4476, 0.6138, 0.2501], ["H", "2i", 0.197, 0.1039, 0.5275], ["H", "2i", 0.2009, 0.2949, 0.2612], ["H", "2i", 0.2651, 0.7889, 0.5939], ["H", "2i", 0.2989, 0.2267, 0.037], ["H", "2i", 0.3235, 0.5484, 0.4987], ["H", "2i", 0.3671, 0.9171, 0.0835], ["H", "2i", 0.4339, 0.5575, 0.8151], ["S", "2i", 0.1064, 0.2312, 0.7785], ["S", "2i", 0.1934, 0.8512, 0.8799]], "relaxed_in": "r²SCAN+rVV10", "starting_structure": "a measured one from the Crystallography Open Database"}, "values": {"electron_mass_mₑ": 3.7, "electron_masses_by_direction_mₑ": {"at 4° from b": 2.0, "at 8° from a": 3.9, "at 5° from the normal to the ab plane": 21}, "electron_density_of_states_mass_mₑ": 3.9, "effective_density_of_conduction_states_at_300_K_per_cm3": 1.9e+20, "conduction_bottom_at": "zone-boundary point k = (0.5, 0, 0.5)", "distance_to_the_next_conduction_band_eV": 0.21, "hole_mass_mₑ": 20, "hole_masses_by_direction_mₑ": {"at 7° from a": 11, "at 16° from b": 21, "at 8° from the normal to the ab plane": "over 50"}, "hole_density_of_states_mass_mₑ": 9.2, "effective_density_of_valence_states_at_300_K_per_cm3": 7e+20, "valence_top_at": "zone-boundary point k = (0, 0.5, 0.5)", "distance_to_the_next_valence_band_eV": 0.04}, "ground_state": {"method": "r²SCAN+rVV10", "program": "dft", "energy_above_hull_meV_per_atom": 299, "magnetic_order": "none"}, "notes_on_the_results": {"notes": ["Holes, whose edge lies at the zone-boundary point k = (0, 0.5, 0.5): 11.1 mₑ at 7° from a, 21.0 at 16° from b and 66 at 8° from the normal to the ab plane, with a harmonic mean of 19.6. Their density-of-states mass, with all bands and valleys, is 9.21 mₑ. At the edge's own wavevector, the next band lies 0.13 eV lower. Among the states within 0.1 eV of the edge, that vertical distance falls to about 0.04 eV.", "The gap of these bands, 1.33 eV, is well under HSE06's with spin–orbit coupling, 2.61, so their edges may be other states than the real ones, or have other shapes.", "The remaining notes are on the crystal's structure and ground state.", "In our tests on crystals of molecules, so narrow a gap in r²SCAN+rVV10 was typically 40 to 50% narrower than HSE06's."], "on_the_method": {"known_error": "We have no test on crystals of molecules or on bands as narrow as its electrons' and holes', whose masses depend strongly on the functional, and whose real carriers often hop as small polarons."}}, "run_times": {"this_property": ["r²SCAN+rVV10 single point with band energies, 5 runs (45 atoms, 36 k-points): from 14 s (bands at 58 k-points) to 38 s (bands at 320 k-points) on 16 vCPUs (AMD EPYC), summing to 2.2 min.", "BoltzTraP2, band interpolation and Boltzmann transport (45 atoms, 6 bands, 479 irreducible k-points): 6 s on 4 vCPUs (Intel Xeon).", "Together these used 35 vCPU-minutes."]}}